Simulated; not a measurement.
{"series": "Ions by the loss of Cl from TaClₙBr, in the gas", "what_changes": "the number of Cl ligands, n", "about": "These values are gathered from the members' own records, and the series may have further members that aren't given here. A pair of members is compared in the methods that have both. The methods disagree on it if two put it in opposite orders, each by more than any stated margin, and it's otherwise too close to tell if one is within that margin. Signs are counted likewise. A percentage is null where the mean size is within the margin. Agreement between methods doesn't show that they're right.", "quantities": [{"quantity": "the threshold at 0 K of dissociative attachment, with the electron on what is lost, in eV", "methods_and_checks": ["A threshold is the least energy that an electron has to bring for the parts at rest, with no barrier or resonance calculated, and a negative one means that the step gives out energy. Single points in PySCF, in a triple-zeta basis with diffuse functions (quadruple zeta for CCSD(T)), on ωB97X-D3(BJ) structures, with a shared spin–orbit shift and, unless the value is vertical, zero-point energy. A member may never have been made. Each ion has the lowest form that any start reached. Other isomers weren't searched for, and may lie lower. Thresholds of attachment aren't checked against measurements."], "members": [{"member": "e⁻ + TaClBr → TaBr + Cl⁻", "note": "The methods disagree on the spin of TaClBr: the doublet is lower in ωB97M-V, by up to 0.02 eV. The relaxed TaClBr is taken as the quartet in every method. The methods disagree on the spin of TaBr: the quintet is lower in PBE0-D3(BJ) and r²SCAN-D4, by up to 0.28 eV. The relaxed TaBr is taken as the triplet in every method. Its own record has more doubts.", "ωB97M-V": 1.37, "PBE0-D3(BJ)": 1.79, "r²SCAN-D4": 1.91, "B2GP-PLYP-D3(BJ)": 1.68, "CCSD(T)": 1.53}, {"member": "e⁻ + TaCl2Br → TaClBr + Cl⁻", "note": "The methods disagree on the spin of TaCl2Br: the singlet is lower in ωB97M-V, by up to 0.04 eV. The relaxed TaCl2Br is taken as the triplet in every method. The methods disagree on the spin of TaClBr: the doublet is lower in ωB97M-V, by up to 0.02 eV. The relaxed TaClBr is taken as the quartet in every method.", "ωB97M-V": 1.21, "PBE0-D3(BJ)": 1.2, "r²SCAN-D4": 1.24, "B2GP-PLYP-D3(BJ)": 1.25, "CCSD(T)": 1.14}, {"member": "e⁻ + TaCl3Br → TaCl2Br + Cl⁻", "note": "The methods disagree on the spin of TaCl2Br: the singlet is lower in ωB97M-V, by up to 0.04 eV. The relaxed TaCl2Br is taken as the triplet in every method.", "ωB97M-V": 0.86, "PBE0-D3(BJ)": 0.94, "r²SCAN-D4": 0.98, "B2GP-PLYP-D3(BJ)": 1.02, "CCSD(T)": 0.88}, {"member": "e⁻ + TaCl4Br → TaCl3Br + Cl⁻", "ωB97M-V": -0.09, "PBE0-D3(BJ)": 0.09, "r²SCAN-D4": 0.18, "B2GP-PLYP-D3(BJ)": 0.2, "CCSD(T)": 0.05}], "agreement": {"margin": 0.05, "all methods": {"on_each_member's_sign": {"agree": 3, "disagree": 1}, "on_each_pair's_order": {"agree": 6, "disagree": 0}}, "PBE0-D3(BJ) against ωB97M-V": {"on_each_member's_sign": {"agree": 3, "disagree": 1}, "on_each_pair's_order": {"agree": 6, "disagree": 0}, "mean_difference": 0.167, "mean_absolute_difference_as_percent_of_the_mean_size": 19.5, "mean_absolute_difference_in_changes_between_members_as_percent_of_their_mean_size": 29.4}, "r²SCAN-D4 against ωB97M-V": {"on_each_member's_sign": {"agree": 3, "disagree": 1}, "on_each_pair's_order": {"agree": 6, "disagree": 0}, "mean_difference": 0.24, "mean_absolute_difference_as_percent_of_the_mean_size": 27.2, "mean_absolute_difference_in_changes_between_members_as_percent_of_their_mean_size": 35.5}, "B2GP-PLYP-D3(BJ) against ωB97M-V": {"on_each_member's_sign": {"agree": 3, "disagree": 1}, "on_each_pair's_order": {"agree": 6, "disagree": 0}, "mean_difference": 0.2, "mean_absolute_difference_as_percent_of_the_mean_size": 22.7, "mean_absolute_difference_in_changes_between_members_as_percent_of_their_mean_size": 19.9}, "CCSD(T) against ωB97M-V": {"on_each_member's_sign": {"agree": 3, "disagree": 0, "too_close_to_tell": 1}, "on_each_pair's_order": {"agree": 6, "disagree": 0}, "mean_difference": 0.0625, "mean_absolute_difference_as_percent_of_the_mean_size": 11.0, "mean_absolute_difference_in_changes_between_members_as_percent_of_their_mean_size": 17.1}}}, {"quantity": "the threshold at 0 K of dissociative ionisation, in eV", "methods_and_checks": ["A threshold is the least energy that an electron has to bring for the parts at rest, with no barrier or resonance calculated, and a negative one means that the step gives out energy. Single points in PySCF, in a triple-zeta basis with diffuse functions (quadruple zeta for CCSD(T)), on ωB97X-D3(BJ) structures, with a shared spin–orbit shift and, unless the value is vertical, zero-point energy. A member may never have been made. Each ion has the lowest form that any start reached. Other isomers weren't searched for, and may lie lower. The check that follows covers only the members that are marked as within it. On 16 measured thresholds of dissociative ionisation (of halomethanes, three hydrides and three carbonyls), ωB97M-V is off by a mean of 0.25 eV (2.1%), which passes the limit of 3% that was set beforehand, as do its trends."], "members": [{"member": "e⁻ + TaClBr → TaBr⁺ + Cl + 2 e⁻", "note": "The methods disagree on the spin of TaClBr: the doublet is lower in ωB97M-V, by up to 0.02 eV. The relaxed TaClBr is taken as the quartet in every method.", "ωB97M-V": 12.47, "PBE0-D3(BJ)": 12.46, "r²SCAN-D4": 12.52, "B2GP-PLYP-D3(BJ)": 12.48, "CCSD(T)": 12.5}, {"member": "e⁻ + TaCl2Br → TaClBr⁺ + Cl + 2 e⁻", "note": "The methods disagree on the spin of TaCl2Br: the singlet is lower in ωB97M-V, by up to 0.04 eV. The relaxed TaCl2Br is taken as the triplet in every method.", "ωB97M-V": 12.45, "PBE0-D3(BJ)": 12.39, "r²SCAN-D4": 12.41, "B2GP-PLYP-D3(BJ)": 12.36, "CCSD(T)": 12.4}, {"member": "e⁻ + TaCl3Br → TaCl2Br⁺ + Cl + 2 e⁻", "ωB97M-V": 11.91, "PBE0-D3(BJ)": 11.85, "r²SCAN-D4": 11.85, "B2GP-PLYP-D3(BJ)": 11.82, "CCSD(T)": 11.78}, {"member": "e⁻ + TaCl4Br → TaCl3Br⁺ + Cl + 2 e⁻", "ωB97M-V": 10.7, "PBE0-D3(BJ)": 10.68, "r²SCAN-D4": 10.7, "B2GP-PLYP-D3(BJ)": 10.65, "CCSD(T)": 10.64}], "agreement": {"margin": 0.05, "all methods": {"on_each_member's_sign": {"agree": 4, "disagree": 0}, "on_each_pair's_order": {"agree": 5, "disagree": 0, "too_close_to_tell": 1}}, "PBE0-D3(BJ) against ωB97M-V": {"on_each_member's_sign": {"agree": 4, "disagree": 0}, "on_each_pair's_order": {"agree": 5, "disagree": 0, "too_close_to_tell": 1}, "mean_difference": -0.0375, "mean_absolute_difference_as_percent_of_the_mean_size": 0.3, "mean_absolute_difference_in_changes_between_members_as_percent_of_their_mean_size": 3.2}, "r²SCAN-D4 against ωB97M-V": {"on_each_member's_sign": {"agree": 4, "disagree": 0}, "on_each_pair's_order": {"agree": 5, "disagree": 0, "too_close_to_tell": 1}, "mean_difference": -0.0125, "mean_absolute_difference_as_percent_of_the_mean_size": 0.3, "mean_absolute_difference_in_changes_between_members_as_percent_of_their_mean_size": 6.3}, "B2GP-PLYP-D3(BJ) against ωB97M-V": {"on_each_member's_sign": {"agree": 4, "disagree": 0}, "on_each_pair's_order": {"agree": 5, "disagree": 0, "too_close_to_tell": 1}, "mean_difference": -0.055, "mean_absolute_difference_as_percent_of_the_mean_size": 0.5, "mean_absolute_difference_in_changes_between_members_as_percent_of_their_mean_size": 5.8}, "CCSD(T) against ωB97M-V": {"on_each_member's_sign": {"agree": 4, "disagree": 0}, "on_each_pair's_order": {"agree": 5, "disagree": 0, "too_close_to_tell": 1}, "mean_difference": -0.0525, "mean_absolute_difference_as_percent_of_the_mean_size": 0.6, "mean_absolute_difference_in_changes_between_members_as_percent_of_their_mean_size": 8.4}}}, {"quantity": "the threshold at 0 K of dissociative attachment, with the electron on what remains, in eV", "methods_and_checks": ["A threshold is the least energy that an electron has to bring for the parts at rest, with no barrier or resonance calculated, and a negative one means that the step gives out energy. Single points in PySCF, in a triple-zeta basis with diffuse functions (quadruple zeta for CCSD(T)), on ωB97X-D3(BJ) structures, with a shared spin–orbit shift and, unless the value is vertical, zero-point energy. A member may never have been made. Each ion has the lowest form that any start reached. Other isomers weren't searched for, and may lie lower. Thresholds of attachment aren't checked against measurements."], "members": [{"member": "e⁻ + TaClBr → TaBr⁻ + Cl", "note": "The methods disagree on the spin of TaClBr: the doublet is lower in ωB97M-V, by up to 0.02 eV. The relaxed TaClBr is taken as the quartet in every method. The spin–orbit shift, which is only rough for a transition metal's ions, is 0.39 eV for this value.", "ωB97M-V": 3.67, "PBE0-D3(BJ)": 3.94, "r²SCAN-D4": 4.09, "B2GP-PLYP-D3(BJ)": 3.88, "CCSD(T)": 3.74}, {"member": "e⁻ + TaCl2Br → TaClBr⁻ + Cl", "note": "The methods disagree on the spin of TaCl2Br: the singlet is lower in ωB97M-V, by up to 0.04 eV. The relaxed TaCl2Br is taken as the triplet in every method. The methods disagree on the spin of TaClBr⁻: the singlet is lower in r²SCAN-D4, by up to 0.09 eV. The relaxed TaClBr⁻ is taken as the triplet in every method.", "ωB97M-V": 3.07, "PBE0-D3(BJ)": 3.35, "r²SCAN-D4": 3.58, "B2GP-PLYP-D3(BJ)": 3.17, "CCSD(T)": 3.03}, {"member": "e⁻ + TaCl3Br → TaCl2Br⁻ + Cl", "ωB97M-V": 2.92, "PBE0-D3(BJ)": 2.92, "r²SCAN-D4": 3.08, "B2GP-PLYP-D3(BJ)": 3.09, "CCSD(T)": 2.88}, {"member": "e⁻ + TaCl4Br → TaCl3Br⁻ + Cl", "note": "The singlet of TaCl3Br⁻ lies too close to its triplet to be sure of its spin.", "ωB97M-V": 1.49, "PBE0-D3(BJ)": 1.75, "r²SCAN-D4": 1.97, "B2GP-PLYP-D3(BJ)": 1.9, "CCSD(T)": 1.67}], "agreement": {"margin": 0.05, "all methods": {"on_each_member's_sign": {"agree": 4, "disagree": 0}, "on_each_pair's_order": {"agree": 6, "disagree": 0}}, "PBE0-D3(BJ) against ωB97M-V": {"on_each_member's_sign": {"agree": 4, "disagree": 0}, "on_each_pair's_order": {"agree": 6, "disagree": 0}, "mean_difference": 0.203, "mean_absolute_difference_as_percent_of_the_mean_size": 7.3, "mean_absolute_difference_in_changes_between_members_as_percent_of_their_mean_size": 12.7}, "r²SCAN-D4 against ωB97M-V": {"on_each_member's_sign": {"agree": 4, "disagree": 0}, "on_each_pair's_order": {"agree": 6, "disagree": 0}, "mean_difference": 0.393, "mean_absolute_difference_as_percent_of_the_mean_size": 14.1, "mean_absolute_difference_in_changes_between_members_as_percent_of_their_mean_size": 16.6}, "B2GP-PLYP-D3(BJ) against ωB97M-V": {"on_each_member's_sign": {"agree": 4, "disagree": 0}, "on_each_pair's_order": {"agree": 6, "disagree": 0}, "mean_difference": 0.222, "mean_absolute_difference_as_percent_of_the_mean_size": 8.0, "mean_absolute_difference_in_changes_between_members_as_percent_of_their_mean_size": 14.5}, "CCSD(T) against ωB97M-V": {"on_each_member's_sign": {"agree": 4, "disagree": 0}, "on_each_pair's_order": {"agree": 6, "disagree": 0}, "mean_difference": 0.0425, "mean_absolute_difference_as_percent_of_the_mean_size": 3.0, "mean_absolute_difference_in_changes_between_members_as_percent_of_their_mean_size": 11.5}}}]}